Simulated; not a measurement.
{"formula": "BaAl4O7", "space_group": "Pnma", "property": "electronic permittivity and Born charges", "method": {"name": "HSE06 perturbation theory, with the ions held, on the structure from r²SCAN", "program": "dft", "known_error": "In our tests of HSE06 on 19 crystals without moments, the electronic permittivity was typically 2% from the measured one, and at worst 35% too low."}, "notes": ["The indices and the reflectance, at normal incidence, hold well below the gap and above the vibrations, and the polarisability is by Clausius and Mossotti's relation. A single permittivity is a mean over directions, and the single index and the reflectance follow from the mean electronic permittivity. The principal indices are listed lowest first, and the birefringence is their spread.", "Tensors have x along a and y in the plane of a and b, and a Born tensor is that of the atom at its site's listed position, with a row for each direction of the field. An element's sites are numbered in the structure's order.", "The structure's stability wasn't tested in HSE06.", "The remaining notes are on the crystal's structure and ground state.", "The gap in r²SCAN is typically 20 to 30% too narrow, by our tests."], "caution": "The crystal's structure or ground state is in some doubt; see the notes after the results.", "values": {"electronic_permittivity": 2.71, "refractive_index": 1.65, "principal_refractive_indices": [1.643, 1.645, 1.647], "birefringence": 0.004, "reflectance_below_the_gap": 0.059, "electronic_polarisability_Å3_per_formula_unit": 14.0, "electronic_permittivity_tensor": [[2.71, 0, 0], [0, 2.7, 0], [0, 0, 2.71]], "born_charges_e": [{"site": "Ba", "mean": 2.67, "tensor": [[2.7, 0, 0.1], [0, 2.58, 0], [0.09, 0, 2.73]]}, {"site": "Al1", "mean": 2.52, "tensor": [[2.55, 0.02, 0.1], [0.07, 2.52, -0.04], [0.06, 0.03, 2.49]]}, {"site": "Al2", "mean": 2.56, "tensor": [[2.48, -0.05, -0.07], [0.03, 2.58, 0.03], [-0.07, 0.07, 2.62]]}, {"site": "O1", "mean": -1.81, "tensor": [[-1.56, 0, -0.09], [0, -2.21, 0], [-0.1, 0, -1.66]]}, {"site": "O2", "mean": -1.84, "tensor": [[-2.11, 0.29, -0.19], [0.22, -1.84, -0.08], [-0.18, -0.05, -1.56]]}, {"site": "O3", "mean": -1.83, "tensor": [[-1.61, 0.04, -0.12], [0, -1.84, 0.27], [-0.11, 0.3, -2.05]]}, {"site": "O4", "mean": -1.84, "tensor": [[-1.87, 0.32, -0.16], [0.35, -1.62, -0.25], [-0.15, -0.26, -2.03]]}]}, "structure": {"cell": {"a": 10.263, "b": 12.891, "c": 4.898}, "sites": [["Ba", "4c", 0.1663, 0.25, 0.2266], ["Al", "8d", 0.0922, 0.6319, 0.2937], ["Al", "8d", 0.1569, 0.0016, 0.7997], ["O", "4c", 0.3384, 0.25, 0.7082], ["O", "8d", 0.0693, 0.1162, 0.8025], ["O", "8d", 0.1097, 0.6134, 0.6454], ["O", "8d", 0.1899, 0.5312, 0.1453]], "relaxed_in": "r²SCAN", "starting_structure": "a calculated one from the Materials Project"}, "ground_state": {"method": "r²SCAN", "program": "dft", "energy_above_hull_meV_per_atom": 40, "magnetic_order": "none"}, "notes_on_the_results": {"notes": ["The remaining notes are on the crystal's structure and ground state.", "The crystal's relaxation began in space group Pmc2_1 with 48 atoms in the primitive cell, and ended within 0.03 Å of the higher symmetry of space group Pnma.", "Another structure of this formula, one built by analogy with a form of SrAl₄O₇, in space group C2/c, lies 23 meV per atom below the crystal."]}, "run_times": {"this_property": ["HSE06 single point (48 atoms, 4 k-points): 47 s on 16 vCPUs (AMD EPYC).", "HSE06 DFPT permittivity and Born charges with their ground state (48 atoms, 4 k-points): 5.3 min on 16 vCPUs (AMD EPYC).", "Together these used 97 vCPU-minutes."]}}